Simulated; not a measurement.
{"formula": "Ti4GaC2Sb", "space_group": "P-6m2", "property": "orbital make-up of the electronic states", "method": {"name": "r²SCAN, with Löwdin's projections of the states", "program": "our DFT code", "known_error": "In our tests on 61 crystals, our DFT code and VASP agreed within 0.05 eV on a centre and 1 point on a share nine times in ten, but another choice of orbitals often changes a share by 10 to 60% of itself, and typically moves a centre by 0.1 eV, or by 0.3 for an early metal's d and 0.7 for a metal's p."}, "notes": ["Our DFT code projects the states on free atoms' orbitals, made orthogonal by Löwdin's method, and our own script averages over energy, so counts and shares are approximate.", "A shell's centre is the mean energy of the middle 80% of its filled states, over all its element's atoms, and its marks are the means around their 10% and 90% points. Its count includes its share of the bonds, so a formally empty shell has one too.", "Energies are from the Fermi level, and states are counted down to −17 eV. A shell may have gaps between its marks, so its centre is a mean and needn't be a level. Weight in a distant band can pull a mark far out, and the centre too.", "Densities of states are of both spins, and are converged to about 5%, except beside narrow peaks and in dips. Those at the Fermi level are averaged over about 0.1 eV, so beside a steep edge they take in its tail.", "The rest of the states lies in shells that aren't named, such as most elements' outer s, or in no orbital, as between the atoms. Most metals' empty p shells aren't projected on, so their neighbours' counts and shares take in part of that weight.", "These states are calculated without spin–orbit coupling, which would split Sb 5p."], "structure": {"cell": {"a": 3.147, "c": 13.305}, "sites": [["Ti", "2g", 0, 0, 0.3308], ["Ti", "2h", "1/3", "2/3", 0.1627], ["Ga", "1a", 0, 0, 0], ["C", "2i", "2/3", "1/3", 0.2468], ["Sb", "1d", "1/3", "2/3", 0.5]], "relaxed_in": "r²SCAN", "starting_structure": "a calculated one from the Open Quantum Materials Database"}, "values": {"filled_shells": {"Ti 3d": {"electrons_per_atom": 2.8, "centre_eV": -2.54, "lower_mark_eV": null, "upper_mark_eV": -0.5}, "Ga 4s": {"electrons_per_atom": 1.3, "centre_eV": -5.87, "lower_mark_eV": -8.4, "upper_mark_eV": -2.9}, "Ga 4p": {"electrons_per_atom": 2.3, "centre_eV": -2.39, "lower_mark_eV": null, "upper_mark_eV": -0.8}, "C 2p": {"electrons_per_atom": 3.4, "centre_eV": -3.62, "lower_mark_eV": -5.0, "upper_mark_eV": -2.7}, "Sb 5s": {"electrons_per_atom": 1.6, "centre_eV": -10.37, "lower_mark_eV": -13.2, "upper_mark_eV": -5.0}, "Sb 5p": {"electrons_per_atom": 3.5, "centre_eV": null, "lower_mark_eV": null, "upper_mark_eV": -1.5}}, "states_at_the_fermi_level_per_eV_per_atom": 0.37, "mean_states_per_eV_per_atom_in_ranges_from_the_fermi_level": {"−1.5 to 0 eV": 0.51, "−0.3 to 0 eV": 0.43, "0 to 0.3 eV": 0.43, "0 to 1.5 eV": 0.67}, "shares_at_the_fermi_level_percent": {"Ti 3d": 76, "Sb 5p": 13, "Ga 4p": 4, "C 2p": 3, "Sb 5s": 1, "Ga 4s": 1, "the rest": 3}, "states_at_the_fermi_level_per_eV_per_atom_of_its_element": {"Ti 3d": 0.56, "Ga 4s": 0.018, "Ga 4p": 0.12, "C 2p": 0.042, "Sb 5s": 0.02, "Sb 5p": 0.38}}, "ground_state": {"method": "r²SCAN", "program": "our DFT code", "energy_above_hull_meV_per_atom": 42, "magnetic_order": "none"}, "notes_on_the_results": {"notes": ["Part of Sb 5p lies far down, among the s bands, which pull its lower mark down to −8.6 eV, and can pull its centre too, which comes out at −4.35 eV, so neither is given as a value.", "Part of Ti 3d lies far down, among the s bands, which pull its lower mark down to −6.8 eV, so that isn't given as a value.", "Part of Ga 4p lies far down, among the s bands, which pull its lower mark down to −6.8 eV, so that isn't given as a value.", "Within 1.5 eV of the Fermi level the density of states, per eV and atom and averaged over about 0.1 eV, is highest (1.00) at +0.50 eV. Within 1.5 eV of the Fermi level it is lowest (0.35) at +0.05 eV."]}, "run_times": {"this_property": ["Our DFT code, r²SCAN single point with density of states (8 atoms, 507 k-points, 2,880-point k-mesh for the density of states): 42 s on 4 vCPUs (AMD EPYC)."]}}